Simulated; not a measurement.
{"defect": "Sn in place of Ga", "place": "1.1 Å into the amorphous InGa₃Zn₂O₈ from interface 1, amorphous InGa₃Zn₂O₈ under amorphous Al₂O₃", "stack": "amorphous Al₂O₃ on amorphous InGa₃Zn₂O₈", "series": ["Sn on the Ga site of amorphous InGa₃Zn₂O₈ in a stack of amorphous Al₂O₃ on amorphous InGa₃Zn₂O₈, by its depth at interface 1, amorphous InGa₃Zn₂O₈ under amorphous Al₂O₃"], "model": "The clean cell has 270 atoms and is 11.0 × 11.0 Å in the plane. It repeats 14 Å of amorphous InGa₃Zn₂O₈ and 11 Å of amorphous Al₂O₃, with no vacuum. The periodic stack has 14 Å of amorphous InGa₃Zn₂O₈ and 11 Å of amorphous Al₂O₃, with two abrupt interfaces and no hydrogen. Both glasses were melted and quenched together, with walls to keep their cations from mixing, on the learned potential NEP89, and then annealed on the learned potential PET-MAD, while a restraint kept the layers from polarising along the normal. This one was chosen from 8 that r²SCAN relaxed, by their energies, gaps, built-in fields and odd coordinations. It was quenched as InGaZnO₄, and Ga then replaced half of the In, evenly in depth and on the sites with fewer neighbours. r²SCAN aged it by keeping whichever of 1022 local disturbances lowered it, and relaxed its atoms and its period at a fixed area. The glass rearranged on that replacement, with atoms moving by up to 2.2 Å, so a site may have other neighbours than in the InGaZnO₄ stack. It is one model of many possible local structures.", "method": "Plane-wave PAW DFT in our DFT code, with waves that fade out about a cutoff of 510 eV and end at 561, the one k-point (¼, ¼, ¼) and 0.01 eV of Gaussian smearing. The meta-GGA r²SCAN and the screened hybrid HSE06 each relaxed all the atoms, at a fixed lattice. The learned potential PET-MAD, which knows no charge, relaxed 40 starts near this site and proposed 8 forms. Rough neutral single points, and then the relaxed states' orbitals, suggested which charges could be stable with the Fermi level between about 0.0 and 4.5 eV on HSE06's scale below. No charge past ±4 was tried, nor past ±2 in a cell that differs from the clean one only by an O atom or an added H. r²SCAN relaxed the likeliest forms, and some that were built by rule, with the charge +1 or 0. In each charge that it held, it also relaxed any new form among the lowest two that another learned potential found from those forms and 32 or more distortions. That search had two rounds, whose starts and forms are counted together, repeats included. The second had more and other distortions, and handed up to twice as many forms to r²SCAN. HSE06 relaxed the lowest of them and further starts, with the charge +1 or 0. Each charge's lowest state was then solved again, in every functional, with a free spin and a search for lower electronic states. A charge counts only if it stays at the defect. Its periodic images are removed by this study's own solution of Komsa and Pasquarello's model, with a Gaussian charge and a fitted dipole between layers of calculated permittivity, lined up at the far atoms. As a check, HSE06 relaxed each state again in a cell of twice the area, without that search. A layer's band edges are calculated apart, in the same functional on a k-mesh, and lined up by the potential at its inner atoms. They are the bulk material's, and lack a thin layer's confinement, though a monolayer's are those of the lone sheet. A crystal's have r²SCAN's shift from spin–orbit coupling, which nothing else has, and a glass's lie in the tails of its bands. No energy has vibrations or temperature.", "known_errors": "Against 10 measured levels of dangling bonds at Si and SiC under SiO₂, HSE06 was 0.58 eV off on average (28% of the gap). That failed our check, as it did no better between like cases than predicting no change. On Si its +1/0 levels were on average 0.31 eV too low (28%), and its 0/−1 levels 0.13 eV too high (12%). On SiC those of a C adatom over a second-layer C, which may not be the measured centre, were 2.01 eV too high (62%). Against 46 measured levels of main-group defects in bulk crystals, placed in the middle of such stacks' channels, HSE06 gave a value for 43, and was 0.13 eV off on average (7% of the gap). That missed our marks, but beat predicting no change between like cases. Against 24 measured levels of transition metals placed likewise, HSE06 was 0.18 eV off on average (13% of the gap). That passed our check. Against 9 measured levels in insulators, which are less surely assigned, HSE06 gave a value for 7, and was 0.54 eV off on average (8% of the insulator's calculated gap), mostly too low. That missed our marks, but beat predicting no change between like cases. Against 36 measured valence offsets at insulators, HSE06 was 0.73 eV off on average (36% of their size), mostly too low. That missed our marks, but beat predicting no change between like cases. HSE06's isotropic hyperfine couplings were a median of 22% from 9 measured ones. That missed our marks, but beat predicting no change between like cases. A 4×4 k-mesh moved r²SCAN's formation energies of seven defects by up to 0.03 eV (about 1%) in a stack on Si that is 12 Å wide, and a Si vacancy's by 0.18 eV (about 5%) in one of 11 Å. The search for forms had one round unless the method says two, and it can miss a lower one, above all in a glass. After one round, a harder search put some charge over 0.1 eV lower in r²SCAN in 18 of 70 random defects, by 0.55 eV on average (19% of those formation energies) and up to 1.3. After two, a third round did so in 8 of 50 others, by 0.47 eV on average (23% of those formation energies) and up to 1.0. A state with fewer than two unpaired electrons had our DFT code's light search for lower electronic states, and its standard one lowered none of 180 such states. In 139 defects, VASP's r²SCAN levels on the same structures differed by 0.02 eV on average (0.8% of the first layer's HSE06 gap).", "notes": ["None of the other charges that were tried gave HSE06 a deep level in that range. This cell can't show a shallow level.", "In HSE06 the valence band of amorphous Al₂O₃ reaches into the gap of amorphous InGa₃Zn₂O₈, to 0.25 eV, so a level or a Fermi level under that lies in that band."], "conventions": "Edges, levels and orbitals count from each functional's own valence edge of amorphous InGa₃Zn₂O₈, where that layer comes nearest to the defect. A formation energy has the Fermi level there, and exchanges atoms with grey Sn and α-Ga. A solid element has its r²SCAN structure, a dense k-mesh, and no spin unless it's Cr, Mn, Fe, Co or Ni. A hybrid's energy for a metal is a doubtful zero, as the program often warned there of an unstable state, and its search lowered Co and Ni by 0.1 to 0.3 eV an atom. Atoms keep their numbers in the clean stack. The near atoms' places count from the defect's centre, with z across the layers. Each is at its periodic image nearest that, so a bond may cross the cell's edge. An IAO charge is an atom's charge in our DFT code's intrinsic atomic orbitals.", "the_site_in_the_clean_stack_in_HSE06": {"atoms": [{"atom": "Ga7", "bonds_angstrom": ["O 1.841", "O 1.853", "O 1.896", "O 1.941"], "bond_angles_degrees": [99.7, 100.9, 101.7, 103.4, 113.1, 137.9], "iao_charge": 1.17}]}, "band_edges_eV": {"HSE06": {"amorphous InGa₃Zn₂O₈": {"valence": 0.0, "conduction": 2.86}, "amorphous Al₂O₃": {"valence": 0.25, "conduction": 5.69}}, "HISS": {"amorphous InGa₃Zn₂O₈": {"valence": 0.0, "conduction": 3.81}, "amorphous Al₂O₃": {"valence": 0.19, "conduction": 6.7}}, "TASK": {"amorphous InGa₃Zn₂O₈": {"valence": 0.0, "conduction": 2.71}, "amorphous Al₂O₃": {"valence": 0.15, "conduction": 6.26}}, "r²SCAN": {"amorphous InGa₃Zn₂O₈": {"valence": 0.0, "conduction": 1.71}, "amorphous Al₂O₃": {"valence": 0.19, "conduction": 4.56}}}, "lowest held charges as the Fermi level rises through the gap of amorphous InGa₃Zn₂O₈": {"HSE06": ["+1"], "HISS": ["+1"], "TASK": ["+1"], "r²SCAN": ["+1"]}, "charge_states": [{"charge": "+1", "formation_energy_eV": {"HSE06": -1.39, "HISS": -1.92, "r²SCAN": -0.64}, "in_HSE06": {"net_spin_moment_mu_B": 0, "atoms": [{"atom": "Sn271", "bonds_angstrom": {"O225": 1.978, "O84": 2.018, "O102": 2.026, "O119": 2.067, "O117": 2.101}, "iao_charge": 1.81}, {"atom": "In31", "bonds_angstrom": {"O130": 2.05, "O70": 2.108, "O112": 2.111, "O206": 2.25, "O106": 2.262}, "iao_charge": 1.25, "iao_charge_in_the_clean_stack": 1.26}, {"atom": "O117", "bonds_angstrom": {"Ga8": 1.92, "Sn271": 2.101, "Ga25": 2.172}, "bond_angles_degrees": [94.6, 108.3, 127.9], "iao_charge": -0.8, "iao_charge_in_the_clean_stack": -0.8}, {"atom": "In40", "bonds_angstrom": {"O90": 2.032, "O105": 2.07, "O78": 2.096, "O103": 2.103}, "bond_angles_degrees": [94.8, 98.2, 105.7, 107.6, 112.4, 131.5], "iao_charge": 1.29, "iao_charge_in_the_clean_stack": 1.28}, {"atom": "O130", "bonds_angstrom": {"Al149": 1.893, "In31": 2.05, "Ga8": 2.129}, "bond_angles_degrees": [90.9, 108.5, 118.6], "iao_charge": -0.84, "iao_charge_in_the_clean_stack": -0.86}], "new_bonds_angstrom": {"O84–Sn271": 2.02, "O102–Sn271": 2.03, "O117–Sn271": 2.1, "O119–Sn271": 2.07, "O225–Sn271": 1.98}, "broken_bonds_angstrom": {"In31–O117": 2.73, "In40–O130": 2.54}, "largest_move_of_a_host_atom_angstrom": {"within 5 Å": 0.5, "beyond": 0.15}, "included_correction_for_periodic_images_eV": 0.06, "near_atoms_angstrom": {"Sn271": [0.0, 0.0, 0.0], "O225": [-0.28, 0.55, 1.88], "O84": [-1.42, -1.43, 0.07], "O102": [-0.12, 0.01, -2.02], "O119": [1.7, -1.17, 0.14], "O117": [0.34, 2.07, -0.05], "Ga25": [-0.59, 2.45, 1.88], "Al146": [0.07, -0.57, 3.27], "Al169": [1.71, -2.49, 1.39], "O113": [0.39, -2.24, 2.5], "O83": [2.98, 1.52, 0.67], "Ga2": [-0.45, -1.6, -3.03], "Ga14": [-3.2, -1.2, 0.74], "Ga39": [-0.37, 1.51, -3.15], "O264": [-3.36, 0.59, 0.99], "Ga8": [2.02, 2.99, -0.1], "Ga12": [3.3, -1.22, -0.97], "O70": [-1.76, 2.52, -2.31], "O106": [-1.84, 3.53, 0.73], "O90": [0.06, -3.27, -2.47], "O105": [1.57, -3.93, 0.4], "In31": [-0.94, 4.16, -1.25], "O103": [3.1, -2.57, -2.23], "In40": [1.74, -4.07, -1.66], "O130": [0.93, 4.73, -0.67], "O112": [-1.73, -4.97, -0.68], "Al149": [1.16, 5.48, 1.05], "O206": [-0.34, 4.74, -3.34], "O78": [2.58, 5.45, -2.88]}}, "change of HSE06's formation energy in a cell of twice the area, eV": -0.05, "higher_forms_without_the_electronic_search": {"r²SCAN": [{"eV_higher": 0.87, "net_spin_moment_mu_B": 0, "new_bonds_angstrom": {"O83–Sn271": 2.07, "O84–Al182": 1.96, "O102–Sn271": 2.03, "O117–Sn271": 2.02, "O119–Sn271": 2.02, "O225–Sn271": 1.98}, "broken_bonds_angstrom": {"Ga25–O117": 2.84, "Zn44–O83": 2.92}}]}}], "charges_tried_and_not_held": {"HSE06": {"0": "an electron lay in the stack's own empty states, wholly or in part"}, "r²SCAN": {"0": "an electron lay in the stack's own empty states, wholly or in part"}}, "agreement_of_the_functionals": {"formation_energies_of_one_sign": "1 of 1"}, "run_times": ["r²SCAN relaxation in our DFT code (270 atoms): 85 s on 16 vCPUs (AMD EPYC).", "search of the defect's forms with the learned potential PET-MAD, 2 runs (270 atoms): 202 to 259 s each on 16 vCPUs (AMD EPYC).", "r²SCAN single point with a search for lower states in our DFT code (270 atoms): 137 s on 16 vCPUs (AMD EPYC).", "r²SCAN rough single points on the proposed forms in our DFT code (270 atoms): 149 s on 16 vCPUs (Intel Xeon 6975P-C).", "r²SCAN relaxation in our DFT code, 5 runs (270 atoms): 16 to 33 s each on one H100.", "relaxations with a learned potential, and not DFT, 2 runs (270 atoms): 9 to 13 s each on one shared H100.", "r²SCAN single point with a search for lower states in our DFT code (270 atoms): 14 s on one H100.", "HSE06 relaxation in our DFT code, 2 runs (270 to 540 atoms): 25 to 29 s each on one H200.", "HSE06 single point with a search for lower states in our DFT code (270 atoms): 588 s on 32 vCPUs (AMD EPYC).", "HSE06 relaxation in our DFT code, 3 runs (270 to 540 atoms): 24 to 47 s each on one H100.", "HSE06 single point with a search for lower states in our DFT code (270 atoms): 40 s on one H100.", "HISS single point with a search for lower states in our DFT code (270 atoms): 54 s on one H100.", "HISS single point with a search for lower states in our DFT code (270 atoms): 559 s on 32 vCPUs (AMD EPYC).", "TASK single point with a search for lower states in our DFT code (270 atoms): 13 s on one H100.", "TASK single point with a search for lower states in our DFT code (270 atoms): 145 s on 16 vCPUs (AMD EPYC)."]}